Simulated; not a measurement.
{"formula": "LiPbNpCl6", "space_group": "P-31c", "property": "Bader charges", "method": {"name": "r²SCAN+U (U = 1 eV on Np), with Bader's analysis of the density", "program": "our DFT code", "known_error": "In our tests on over 100 crystals, our DFT code's and VASP's mean charges of an element differed by 0.01 e in the median, and by about 0.3 e at most, in perchlorates, where our DFT code's match a calculation with all the electrons."}, "notes": ["A Bader charge is not an oxidation state: in a salt it's usually smaller, and in an alloy it also counts how the atoms share the space.", "Our own script averages the atoms' charges, and gives any maximum of the density on a bond between two like atoms of a non-metal or metalloid to those atoms.", "The values leave out spin–orbit coupling.", "The remaining notes are on the crystal's structure and ground state.", "The ground state's moments on neptunium are the spins alone, without the orbital moments that spin–orbit coupling brings. The real moments on neptunium, and their order, may be quite different, or they may vanish.", "With spin–orbit coupling a gap in r²SCAN+U is usually too narrow, so it needn't be nearer the real one than the gap without.", "r²SCAN+U can choose the wrong magnetic order, or give one to a crystal that really has none."], "caution": "The crystal's structure or ground state is in some doubt; see the notes after the results.", "values": {"mean_charges_e": {"Li": 0.92, "Pb": 1.39, "Np": 2.12, "Cl": -0.74}, "mean_basin_volumes_Å3": {"Li": 3.8, "Pb": 24.8, "Np": 21.2, "Cl": 33.7}}, "structure": {"cell": {"a": 6.803, "c": 12.687}, "sites": [["Li", "2c", "1/3", "2/3", 0.25], ["Pb", "2b", 0, 0, 0], ["Np", "2d", "2/3", "1/3", 0.25], ["Cl", "12i", 0.017, 0.361, 0.1299]], "relaxed_in": "r²SCAN+U (U = 1 eV on Np)", "starting_structure": "a calculated one from the Alexandria database"}, "ground_state": {"method": "r²SCAN+U", "program": "our DFT code", "energy_above_hull_meV_per_atom": 59, "magnetic_order": "ferromagnetic", "kind_of_order_is_decided_in_this_method": false}, "notes_on_the_results": {"notes": ["The remaining notes are on the crystal's structure and ground state.", "The magnetic order is undecided, since the lowest states are too close to rank with confidence.", "The gap depends on the order: in r²SCAN+U and on the same k-points, another state, with opposed spins and no net moment, has a gap that is 0.06 eV wider."]}, "run_times": {"this_property": ["Our DFT code, r²SCAN+U single point with Bader charges (18 atoms, 75 k-points, spin-polarised): 29 s on 16 vCPUs (Intel Xeon)."]}}